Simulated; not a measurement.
{"formula": "KYMgSe3", "space_group": "Cmcm", "property": "electric field gradients and quadrupole couplings", "method": {"name": "r²SCAN+rVV10", "program": "dft", "known_error": "In our tests on 74 crystals, 83 quadrupole couplings of various elements lay typically 10% from the measured ones, and within 25% four times in five, though small ones can be far off."}, "notes": ["The gradients are for atoms at rest. Vzz is the tensor's principal value of largest size. A coupling is the size of eQVzz/h, for the isotope's tabulated quadrupole moment Q (Stone, IAEA, INDC(NDS)-0833, 2021). A site's number counts its element's sites in the structure's order.", "The remaining notes are on the crystal's structure and ground state.", "The gap in r²SCAN+rVV10 is typically 20 to 30% too narrow, by our tests."], "structure": {"cell": {"a": 4.199, "b": 14.478, "c": 11.082}, "sites": [["K", "4c", 0, 0.2558, 0.25], ["Y", "4a", 0, 0, 0], ["Mg", "4c", 0, 0.537, 0.25], ["Se", "4c", 0, 0.9338, 0.25], ["Se", "8f", 0, 0.3714, 0.5576]], "relaxed_in": "r²SCAN+rVV10", "starting_structure": "a calculated one from the Alexandria database"}, "values": {"sites": {"K": {"Vzz_1e21_V_per_m2": 0.064, "asymmetry": 0.23, "isotope": "39K", "quadrupole_coupling_size_MHz": 0.093, "highest_NQR_line_MHz": 0.047}, "Y": {"Vzz_1e21_V_per_m2": 5.01, "asymmetry": 0.32}, "Mg": {"Vzz_1e21_V_per_m2": -1.15, "asymmetry": 0.01, "Vzz_axis": "along c", "isotope": "25Mg", "quadrupole_coupling_size_MHz": 5.52, "highest_NQR_line_MHz": 1.66}, "Se1": {"Vzz_1e21_V_per_m2": 1.98, "asymmetry": 0.69}, "Se2": {"Vzz_1e21_V_per_m2": 5.1, "asymmetry": 0.2}}}, "ground_state": {"method": "r²SCAN+rVV10", "program": "dft", "energy_above_hull_meV_per_atom": 67, "magnetic_order": "none"}, "run_times": {"this_property": ["r²SCAN+rVV10 single point with electric field gradients (12 atoms, 108 k-points): 42 s on 4 vCPUs (Intel Xeon)."]}}